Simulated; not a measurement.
{"title": "In dissolved in HfN", "series": ["Guests in HfN, between the sites", "Guests in HfN, on the Hf site", "Guests in HfN, on the N site", "In in conducting nitrides, between the sites", "In in conducting nitrides, on a metal's site", "In in conducting nitrides, on a non-metal's site"], "method": "Plane-wave PAW DFT in our DFT code, in a neutral periodic cell of the ideal crystal, of fixed size, at 0 K, with no zero-point energy or spin–orbit coupling. The learned potential PET-OMat-S 1.0 proposed starting structures, and gives none of the values. r²SCAN relaxed them with quicker settings: a 2×2×2 k-mesh, a smearing of 0.2 eV, coarser grids, larger cores for a host's late metals, and plane waves that fade out around 390 eV. r²SCAN's energies are single points at those structures, on a 6×6×6 mesh (interpolated from a coarser one) with that cutoff at 510 eV and a search for lower electronic and magnetic states, and are extrapolated from a smearing of 0.1 eV to none. PBEsol, RPBE and optB86b-vdW gave single points on the coarse mesh, with spin only where r²SCAN has moments and with those structures stretched to each one's own lattice, and take r²SCAN's correction for the mesh.", "definitions": "A solution energy is that of putting one guest atom in the crystal, and is positive where that costs energy. The guest comes from body-centred tetragonal In. A removed host atom goes to a reservoir at either of two limits. Each is where the host meets that pure element (hexagonal close-packed Hf; N₂ gas) or, if that comes first, where the other element's vacancies cost nothing. Each method has its own limits, which are named as in r²SCAN. These are outer bounds, which ignore antisites, the host's other compounds and any that the guest would form. A relaxation volume is by how much the defect would swell a free crystal, from the cell's pressure. The strain energy is roughly what that swelling would take off the solution energy, and hasn't been taken off. A route's highest saddle includes the making of any vacancy, and so is its activation energy in equilibrium, along its easiest direction. Routes and sites that aren't listed aren't compared, and may be lower.", "known_errors": "These solution energies haven't been checked against measurements. Interstitials' barriers in compounds haven't been checked against measurements. In compounds, activation energies were on average 51% off the measured ones, and 9 of 10 were too high. That misses our mark for the values. In tests, a final mesh 1.6 times as dense moved 9 solution energies by 0.03 eV on average (0.9% of their size, and 0.06 eV at most). Cells of twice the size moved 15 solution energies by 0.05 eV on average (1.4% of their size, and 0.19 eV at most). VASP in our DFT code's place moved 9 solution energies by 0.01 eV on average (0.3% of their size, and 0.03 eV at most).", "host": {"name": "HfN", "structure": "rock salt", "space_group": "Fm-3m (225)", "r²SCAN lattice constants, Å": [4.526, 4.526, 4.526], "r²SCAN bulk modulus, GPa": 282, "supercell": "128 sites, at least 12.8 Å from their images", "formation energy, eV per atom": {"r²SCAN": -1.88, "PBEsol": -1.88, "RPBE": -1.46, "optB86b-vdW": -1.88}, "r²SCAN mean Bader charges, e": {"Hf": 2.02, "N": -2.02}, "r²SCAN chemical potentials, in eV from the pure elements'": {"Hf-rich (where N vacancies cost nothing)": {"Hf": -0.43, "N": -3.33}, "N-rich (where Hf vacancies cost nothing)": {"Hf": -1.31, "N": -2.44}}}, "sites": {"on the Hf site": {"solution energy, eV": {"against pure Hf": {"r²SCAN": 5.08, "PBEsol": 5.34, "RPBE": 5.08, "optB86b-vdW": 5.32}, "Hf-rich (where N vacancies cost nothing)": {"r²SCAN": 4.65, "PBEsol": 5.0, "RPBE": 4.71, "optB86b-vdW": 5.0}, "N-rich (where Hf vacancies cost nothing)": {"r²SCAN": 3.77, "PBEsol": 3.1, "RPBE": 3.94, "optB86b-vdW": 3.34}}, "agreement": "r²SCAN, PBEsol, RPBE and optB86b-vdW put its value against pure Hf from 5.08 to 5.34 eV, a spread of 5% of r²SCAN's value.", "in r²SCAN": {"guest's nearest atoms' distances, Å": {"N": [2.27, 2.27, 2.27, 2.27, 2.27, 2.27]}, "guest's Bader charge, e": 1.66, "guest's Bader volume, Å³": 11.2, "guest's moment, μB": 0.0, "relaxation volume, Å³": 2.7, "those distances in the perfect crystal, Å": {"N": [2.26, 2.26, 2.26, 2.26, 2.26, 2.26]}, "guest's distance from the site, Å": 0.0, "largest move of a host atom, Å": 0.04, "strain energy of the fixed cell, eV": 0.0, "atoms around the guest (x y z from it, Å)": "N 0.00 2.27 0.00; N 0.00 -2.27 0.00; N 2.27 0.00 0.00; N 0.00 0.00 -2.27; N 0.00 0.00 2.27; N -2.27 0.00 0.00; Hf 0.00 2.28 -2.28; Hf -2.28 2.28 0.00; Hf 0.00 -2.28 2.28; Hf -2.28 0.00 2.28; Hf 2.28 0.00 -2.28; Hf 2.28 -2.28 0.00; Hf 2.29 2.29 0.00; Hf -2.29 -2.29 0.00; Hf 2.29 0.00 2.29; Hf 0.00 -2.29 -2.29; Hf 0.00 2.29 2.29; Hf -2.29 0.00 -2.29"}}, "on the N site": {"solution energy, eV": {"against pure N": {"r²SCAN": 11.23, "PBEsol": 11.04, "RPBE": 10.24, "optB86b-vdW": 11.01}, "Hf-rich (where N vacancies cost nothing)": {"r²SCAN": 7.9, "PBEsol": 7.63, "RPBE": 7.7, "optB86b-vdW": 7.57}, "N-rich (where Hf vacancies cost nothing)": {"r²SCAN": 8.79, "PBEsol": 9.53, "RPBE": 8.47, "optB86b-vdW": 9.23}}, "agreement": "r²SCAN, PBEsol, RPBE and optB86b-vdW put its value against pure N from 10.24 to 11.23 eV, a spread of 9% of r²SCAN's value.", "in r²SCAN": {"guest's nearest atoms' distances, Å": {"Hf": [2.51, 2.51, 2.51, 2.51, 2.51, 2.51]}, "guest's Bader charge, e": -1.51, "guest's Bader volume, Å³": 20.6, "guest's moment, μB": 0.0, "relaxation volume, Å³": 21.5, "those distances in the perfect crystal, Å": {"Hf": [2.26, 2.26, 2.26, 2.26, 2.26, 2.26]}, "guest's distance from the site, Å": 0.0, "largest move of a host atom, Å": 0.24, "strain energy of the fixed cell, eV": 0.28, "atoms around the guest (x y z from it, Å)": "Hf 2.51 0.00 0.00; Hf 0.00 2.51 0.00; Hf 0.00 -2.51 0.00; Hf -2.51 0.00 0.00; Hf 0.00 0.00 2.51; Hf 0.00 0.00 -2.51; N -2.31 0.01 -2.31; N 2.31 2.31 -0.01; N 0.01 -2.31 -2.31; N -0.01 2.31 2.31; N -2.31 -2.31 0.01; N 2.31 -0.01 2.31; N 2.31 0.00 -2.31; N -2.31 2.31 0.00; N 0.00 2.31 -2.31; N -2.31 0.00 2.31; N 0.00 -2.31 2.31; N 2.31 -2.31 0.00"}}, "added, as an interstitial": {"solution energy, eV": {"r²SCAN": 13.03, "PBEsol": 13.06, "RPBE": 12.5, "optB86b-vdW": 12.88}, "agreement": "r²SCAN, PBEsol, RPBE and optB86b-vdW put it from 12.50 to 13.06 eV, a spread of 4% of r²SCAN's value.", "in r²SCAN": {"form": "The guest is on a site of N, 0.2 Å from its centre. An atom of N (2.0 Å from the guest) lies off the sites, 2.02 Å from an atom of Hf.", "guest's nearest atoms' distances, Å": {"N": [2.02], "Hf": [2.48, 2.48, 2.48, 2.6, 2.6, 2.6]}, "guest's Bader charge, e": -0.82, "guest's Bader volume, Å³": 18.3, "guest's moment, μB": 0.0, "relaxation volume, Å³": 31.5, "atoms around the guest (x y z from it, Å)": "N 1.17 1.17 -1.16; Hf 0.15 0.15 2.47; Hf 0.16 -2.47 -0.16; Hf -2.47 0.16 -0.16; Hf 0.11 0.11 -2.59; Hf 2.59 0.12 -0.10; Hf 0.12 2.59 -0.10; N -2.18 -2.18 -0.12; N -2.19 0.12 2.18; N 0.12 -2.19 2.18; N 0.13 -2.18 -2.44; N -2.18 0.13 -2.44; N -2.18 2.44 -0.12; N 2.44 -2.18 -0.12; N 0.12 2.44 2.19; N 2.44 0.12 2.19", "strain energy of the fixed cell, eV": 0.59}}}, "compared": {"Hf-rich (where N vacancies cost nothing)": {"lowest of these sites": {"r²SCAN": "Hf site", "PBEsol": "Hf site", "RPBE": "Hf site", "optB86b-vdW": "Hf site"}, "each route's highest saddle over the guest on its lowest site, eV": {"as an interstitial": {"r²SCAN": 11.67, "PBEsol": 11.23, "RPBE": 10.86, "optB86b-vdW": 11.03}, "by Hf vacancies": {"r²SCAN": 5.4, "PBEsol": 6.45, "RPBE": 4.86, "optB86b-vdW": 6.1}, "by N vacancies": {"r²SCAN": 6.05, "PBEsol": 5.64, "RPBE": 5.53, "optB86b-vdW": 5.47}}, "lowest of these routes": {"r²SCAN": "by Hf vacancies", "PBEsol": "by N vacancies", "RPBE": "by Hf vacancies", "optB86b-vdW": "by N vacancies"}}, "N-rich (where Hf vacancies cost nothing)": {"lowest of these sites": {"r²SCAN": "Hf site", "PBEsol": "Hf site", "RPBE": "Hf site", "optB86b-vdW": "Hf site"}, "each route's highest saddle over the guest on its lowest site, or in a pair with a vacancy where that lies lower, eV": {"as an interstitial": {"r²SCAN": 12.7, "PBEsol": 13.28, "RPBE": 11.76, "optB86b-vdW": 12.84}, "by Hf vacancies": {"r²SCAN": 4.66, "PBEsol": 4.71, "RPBE": 4.23, "optB86b-vdW": 4.59}, "by N vacancies": {"r²SCAN": 8.85, "PBEsol": 11.49, "RPBE": 7.97, "optB86b-vdW": 10.6}}, "such a pair's depth under the lowest site, with its vacancy paid for and with no clusters, eV": {"on Hf sites": {"r²SCAN": 0.15, "PBEsol": 0.16, "RPBE": 0.14, "optB86b-vdW": 0.15}}, "lowest of these routes": {"r²SCAN": "by Hf vacancies", "PBEsol": "by Hf vacancies", "RPBE": "by Hf vacancies", "optB86b-vdW": "by Hf vacancies"}}}, "run_times": ["r²SCAN relaxation of the perfect supercell, in our DFT code (128 atoms): 129 s on 16 vCPUs (AMD EPYC).", "r²SCAN single points at the full cutoff, on the fine mesh with a search for lower electronic states, and on the coarse mesh, in our DFT code, 6 runs (128 to 129 atoms): 49 to 66 s each on one H100.", "single points in PBEsol, RPBE, optB86b-vdW, in our DFT code, 3 runs (128 atoms): 206 to 514 s each on 8 vCPUs (AMD EPYC, Intel Xeon).", "relaxations of a reference crystal or molecule in each functional, in our DFT code, 8 runs (2 atoms): 8 to 22 s each on 8 vCPUs (AMD EPYC).", "a search for single sites' forms with the learned potential PET-OMat-S 1.0, which only proposes structures, 2 runs (128 atoms): 49 to 55 s each on 4 vCPUs (Intel Xeon).", "r²SCAN relaxations of one site, in our DFT code, 2 runs (128 atoms): 164 to 177 s each on 8 vCPUs (AMD EPYC, Intel Xeon).", "r²SCAN single points at the full cutoff, on the fine mesh with a search for lower electronic states, and on the coarse mesh, in our DFT code (128 atoms): 982 s on 32 vCPUs (AMD EPYC).", "a search for forms and paths with the learned potential PET-OMat-S 1.0, which only proposes structures (129 atoms): 1,137 s on 8 vCPUs (AMD EPYC).", "a stretch of the search for the lowest path, which is many r²SCAN relaxations and elastic bands, in our DFT code, 8 runs (129 atoms): 1,978 to 5,995 s each on 16 vCPUs (AMD EPYC, Intel Xeon).", "a search for forms and paths with the learned potential PET-MAD-S 1.6, which only proposes structures (129 atoms): 3,183 s on 8 vCPUs (AMD EPYC).", "a stretch of the search for the lowest path, which is many r²SCAN relaxations and elastic bands, in our DFT code (129 atoms): 274 s on one H100.", "single points in PBEsol, RPBE, optB86b-vdW, in our DFT code (129 atoms): 29 s on one H100."]}